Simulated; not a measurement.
{"formula": "C3H9ClN4O7", "space_group": "P-1", "property": "electric field gradients and quadrupole couplings", "method": {"name": "r²SCAN+rVV10", "program": "dft", "known_error": "In our tests on 74 crystals, 83 quadrupole couplings of various elements lay typically 10% from the measured ones, and within 25% four times in five, though small ones can be far off."}, "notes": ["The gradients are for atoms at rest. Vzz is the tensor's principal value of largest size. A coupling is the size of eQVzz/h, for the isotope's tabulated quadrupole moment Q (Stone, IAEA, INDC(NDS)-0833, 2021). A site's number counts its element's sites in the structure's order.", "Our tests had no ²H, and no ¹⁴N in a molecule. Where water or a CH₃, NH₃ or NH₄ group turns, a measured coupling is an average, and can be far smaller.", "The remaining notes are on the crystal's structure and ground state.", "In a crystal of molecules, the gap in r²SCAN+rVV10 was typically 35 to 45% narrower than by G₀W₀ in our tests."], "caution": "Some of these results are doubtful; see the notes after them.", "values": {"sites": {"C1": {"Vzz_1e21_V_per_m2": 3.61, "asymmetry": 0.63}, "C2": {"Vzz_1e21_V_per_m2": 2.05, "asymmetry": 0.61}, "C3": {"Vzz_1e21_V_per_m2": -3.1, "asymmetry": 0.05}, "H1": {"Vzz_1e21_V_per_m2": 2.53, "asymmetry": 0.03, "isotope": "2H", "quadrupole_coupling_size_MHz": 0.175, "highest_NQR_line_MHz": 0.133}, "H2": {"Vzz_1e21_V_per_m2": 3.05, "asymmetry": 0.03, "isotope": "2H", "quadrupole_coupling_size_MHz": 0.211, "highest_NQR_line_MHz": 0.16}, "H3": {"Vzz_1e21_V_per_m2": 2.57, "asymmetry": 0.08, "isotope": "2H", "quadrupole_coupling_size_MHz": 0.178, "highest_NQR_line_MHz": 0.137}, "H4": {"Vzz_1e21_V_per_m2": 2.64, "asymmetry": 0.09, "isotope": "2H", "quadrupole_coupling_size_MHz": 0.182, "highest_NQR_line_MHz": 0.141}, "H5": {"Vzz_1e21_V_per_m2": 2.15, "asymmetry": 0.06, "isotope": "2H", "quadrupole_coupling_size_MHz": 0.149, "highest_NQR_line_MHz": 0.114}, "H6": {"Vzz_1e21_V_per_m2": 2.64, "asymmetry": 0.05, "isotope": "2H", "quadrupole_coupling_size_MHz": 0.182, "highest_NQR_line_MHz": 0.139}, "H7": {"Vzz_1e21_V_per_m2": 2.59, "asymmetry": 0.04, "isotope": "2H", "quadrupole_coupling_size_MHz": 0.179, "highest_NQR_line_MHz": 0.136}, "H8": {"Vzz_1e21_V_per_m2": 3.71, "asymmetry": 0.12, "isotope": "2H", "quadrupole_coupling_size_MHz": 0.257, "highest_NQR_line_MHz": 0.2}, "H9": {"Vzz_1e21_V_per_m2": 3.78, "asymmetry": 0.11, "isotope": "2H", "quadrupole_coupling_size_MHz": 0.261, "highest_NQR_line_MHz": 0.203}, "O1": {"Vzz_1e21_V_per_m2": -21.7, "asymmetry": 0.59, "isotope": "17O", "quadrupole_coupling_size_MHz": 13.4, "highest_NQR_line_MHz": 3.8}, "O2": {"Vzz_1e21_V_per_m2": -22.5, "asymmetry": 0.53, "isotope": "17O", "quadrupole_coupling_size_MHz": 13.9, "highest_NQR_line_MHz": 3.98}, "O3": {"Vzz_1e21_V_per_m2": -22.4, "asymmetry": 0.57, "isotope": "17O", "quadrupole_coupling_size_MHz": 13.9, "highest_NQR_line_MHz": 3.94}, "O4": {"Vzz_1e21_V_per_m2": -22.5, "asymmetry": 0.53, "isotope": "17O", "quadrupole_coupling_size_MHz": 13.9, "highest_NQR_line_MHz": 3.98}, "O5": {"Vzz_1e21_V_per_m2": -22.1, "asymmetry": 0.59, "isotope": "17O", "quadrupole_coupling_size_MHz": 13.7, "highest_NQR_line_MHz": 3.87}, "O6": {"Vzz_1e21_V_per_m2": -14.0, "asymmetry": 0.78, "isotope": "17O", "quadrupole_coupling_size_MHz": 8.69, "highest_NQR_line_MHz": 2.38}, "O7": {"Vzz_1e21_V_per_m2": -22.1, "asymmetry": 0.55, "isotope": "17O", "quadrupole_coupling_size_MHz": 13.7, "highest_NQR_line_MHz": 3.9}, "N1": {"Vzz_1e21_V_per_m2": 2.63, "asymmetry": 0.46, "isotope": "14N", "quadrupole_coupling_size_MHz": 1.3, "highest_NQR_line_MHz": 1.12}, "N2": {"Vzz_1e21_V_per_m2": -0.94, "asymmetry": 0.83, "isotope": "14N", "quadrupole_coupling_size_MHz": 0.464, "highest_NQR_line_MHz": 0.445}, "N3": {"Vzz_1e21_V_per_m2": -1.13, "asymmetry": 0.73, "isotope": "14N", "quadrupole_coupling_size_MHz": 0.559, "highest_NQR_line_MHz": 0.521}, "N4": {"Vzz_1e21_V_per_m2": -1.11, "asymmetry": 0.7, "isotope": "14N", "quadrupole_coupling_size_MHz": 0.548, "highest_NQR_line_MHz": 0.507}, "Cl": {"Vzz_1e21_V_per_m2": -1.11, "asymmetry": 0.8, "Vzz_axis": "at 71° to the line to its nearest atom, an H", "isotope": "35Cl", "quadrupole_coupling_size_MHz": 2.19, "highest_NQR_line_MHz": 1.2}}}, "structure": {"cell": {"a": 6.663, "b": 7.787, "c": 9.886, "alpha": 89.37, "beta": 99.66, "gamma": 114.94}, "sites": [["C", "2i", 0.1588, 0.3483, 0.2626], ["C", "2i", 0.2094, 0.5395, 0.1995], ["C", "2i", 0.3217, 0.7108, 0.2993], ["H", "2i", 0.0251, 0.2014, 0.0709], ["H", "2i", 0.0652, 0.935, 0.8033], ["H", "2i", 0.0522, 0.5439, 0.1494], ["H", "2i", 0.1014, 0.3413, 0.3604], ["H", "2i", 0.17, 0.7744, 0.8481], ["H", "2i", 0.3044, 0.3161, 0.2769], ["H", "2i", 0.3149, 0.5602, 0.1216], ["H", "2i", 0.3187, 0.5483, 0.8506], ["H", "2i", 0.4963, 0.7356, 0.9257], ["O", "2i", 0.0011, 0.6204, 0.3947], ["O", "2i", 0.2672, 0.9902, 0.2969], ["O", "2i", 0.2974, 0.0753, 0.6366], ["O", "2i", 0.3215, 0.7456, 0.5359], ["O", "2i", 0.357, 0.9051, 0.1157], ["O", "2i", 0.3678, 0.6854, 0.8504], ["O", "2i", 0.4001, 0.3738, 0.5989], ["N", "2i", 0.026, 0.8004, 0.835], ["N", "2i", 0.2046, 0.6902, 0.4236], ["N", "2i", 0.3146, 0.8873, 0.2309], ["N", "2i", 0.4327, 0.2397, 0.6407], ["Cl", "2i", 0.2166, 0.2536, 0.911]], "relaxed_in": "r²SCAN+rVV10", "starting_structure": "a measured one from the Crystallography Open Database"}, "ground_state": {"method": "r²SCAN+rVV10", "program": "dft", "energy_above_hull_meV_per_atom": 550, "magnetic_order": "none"}, "notes_on_the_results": {"notes": ["By Löwdin's projections, Cl's p orbital along the axis of Vzz holds 1.91 electrons, and the two across it 1.89 each on average. These counts move charge from anions to cations, so they compare only between sites with like neighbours, and to about 0.03 electron. In our tests an imbalance of under 0.2 electron followed the gradient poorly.", "Where the asymmetry is near 1, Vzz's sign and axis say little."]}, "run_times": {"this_property": ["r²SCAN+rVV10 single point with electric field gradients (48 atoms, 90 k-points): 22 s on 16 vCPUs (AMD EPYC).", "r²SCAN+rVV10 single point (48 atoms, 90 k-points): 23 s on 16 vCPUs (AMD EPYC).", "Together these used 12 vCPU-minutes."]}}